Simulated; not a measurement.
{"material": "amorphous Sb₃₀Ga₂₃Te₄₇", "nominal_atomic_percent": {"Ga": 23.0, "Sb": 30.0, "Te": 47.0}, "how_its_cells_were_made": "A learned potential (a NEP) cooled 6 melts of about 100 atoms (starting temperature 1200 K) at 0.7 K/ps, under 0.3 GPa, and another, PET-MAD, annealed them. VASP, in r²SCAN+rVV10 without spin, then relaxed each glass's atoms and volume at 0 K. The melts were cooled under a load, which was chosen to bring six trial glasses near their measured densities. So fast a quench leaves more disorder than a real glass has, and the composition may really crystallise or unmix.", "cell": "Number 5 of 6. One cell's values scatter about the glass's.", "atoms_in_the_cell": {"Ga": 23, "Sb": 29, "Te": 46}, "structure": {"method": "A learned potential's quench, last relaxed in r²SCAN+rVV10 by our DFT code.", "cubic_cell_side_angstrom": 14.723, "positions_angstrom": {"Ga": [[3.35, 14.53, 9.27], [0.15, 2.57, 8.95], [0.2, 6.4, 8.02], [2.96, 14.5, 4.0], [6.3, 8.5, 4.14], [4.96, 11.32, 10.44], [10.35, 13.21, 5.77], [7.15, 4.82, 4.4], [13.87, 5.19, 6.19], [5.34, 9.65, 0.44], [8.2, 8.11, 13.59], [14.4, 12.33, 3.76], [4.28, 5.81, 14.1], [7.26, 14.02, 8.16], [0.83, 4.45, 0.73], [9.16, 4.62, 7.76], [13.8, 8.47, 5.24], [7.37, 11.01, 6.86], [11.72, 0.35, 3.12], [4.89, 5.19, 11.8], [11.47, 8.07, 8.78], [2.87, 6.23, 4.71], [2.31, 2.95, 6.42]], "Sb": [[13.6, 2.63, 0.69], [6.72, 4.94, 8.77], [5.7, 2.15, 13.49], [10.58, 13.56, 11.89], [6.99, 14.71, 12.05], [11.17, 3.73, 9.3], [11.07, 12.3, 9.35], [9.63, 10.15, 2.39], [13.41, 13.91, 12.31], [1.43, 3.93, 12.7], [2.54, 7.88, 14.12], [0.44, 8.79, 9.31], [7.07, 0.84, 4.26], [3.78, 2.78, 11.41], [7.46, 7.75, 9.13], [0.32, 13.27, 1.35], [9.79, 11.85, 14.59], [13.78, 13.42, 9.5], [3.74, 6.92, 10.07], [2.22, 14.31, 11.7], [3.52, 1.18, 0.37], [1.18, 11.78, 10.59], [9.48, 1.53, 11.53], [1.41, 6.69, 11.78], [13.45, 8.74, 11.79], [2.05, 9.91, 3.02], [7.44, 4.38, 11.48], [8.13, 4.5, 0.17], [10.45, 5.57, 1.55]], "Te": [[4.39, 12.8, 12.6], [9.01, 3.3, 5.49], [10.91, 9.68, 10.84], [7.47, 11.7, 9.49], [6.11, 13.18, 5.94], [8.4, 7.0, 3.81], [6.5, 6.92, 0.5], [12.72, 6.02, 9.91], [14.03, 2.56, 11.42], [13.13, 9.77, 7.54], [9.08, 6.71, 11.55], [4.99, 8.94, 11.59], [8.07, 14.15, 0.09], [9.56, 7.28, 7.22], [1.64, 8.16, 6.01], [12.87, 2.89, 7.19], [3.33, 11.95, 8.49], [6.76, 3.22, 2.3], [12.28, 13.82, 0.9], [3.11, 11.34, 0.93], [9.31, 13.95, 3.44], [7.46, 10.61, 13.36], [9.98, 1.82, 14.29], [2.03, 12.18, 5.05], [11.78, 4.34, 13.92], [12.16, 6.51, 4.81], [9.82, 10.69, 6.06], [5.69, 1.1, 9.25], [1.01, 4.25, 4.49], [1.39, 0.68, 7.58], [4.2, 1.81, 5.12], [3.41, 3.98, 1.3], [6.83, 10.66, 2.69], [9.76, 0.12, 7.78], [14.09, 11.18, 13.21], [5.77, 8.95, 6.71], [0.38, 6.99, 0.98], [12.04, 2.94, 3.02], [0.92, 0.91, 2.76], [4.06, 7.71, 2.83], [5.01, 14.26, 2.24], [13.35, 10.01, 3.18], [2.04, 4.43, 8.65], [12.9, 13.96, 5.27], [4.99, 5.24, 5.91], [10.46, 8.23, 0.31]]}}, "density": {"method": "The volume that VASP's r²SCAN+rVV10 gave after the learned potential's quench.", "known_error": "It was about 4% under the measured density in 32 chalcogenide glasses and films.", "g_per_cm3": 5.73}, "thermal_conductivity": {"method": "Calculated by the harmonic theory of Allen and Feldman, in r²SCAN+rVV10 without spin, by our plane-wave PAW DFT code. That relaxed the cell's atoms again at its volume, to 0.003 eV/Å, and found its force constants by perturbation theory, at 420 eV and Γ. They were interpolated to 4×4×4 wavevectors, with the long-ranged forces of the Born charges. A mode's diffusivity sums its couplings to the others by the heat flux, and we gave that sum's delta function a Gaussian's standard deviation of 0.32 meV, which is four spacings of the lower half of the modes. The modes have Bose–Einstein statistics, and the structure is frozen at every temperature. Anharmonicity, the long free paths of sound waves, any electrons' heat and a film's interfaces are left out.", "known_error": "It usually reads low, and it failed its check on changes. For about 35 chalcogenide glasses and films at room temperature, it gave a median of about 0.75 of the measured value, and 0.6 to 1.15 for eight in ten. Most bulk selenides read about 0.7, as did Ge₂Sb₂Te₅, the best-measured film, while one laboratory's films and two Te-rich glasses mostly read high. It followed the changes among bulk Ge–Ga–Se glasses, but among like tellurides it did worse than assuming none. Other temperatures are unchecked, and many such glasses soften or crystallise below 600 K.", "at_300_k_w_per_m_k": 0.154, "along_x_y_and_z_at_300_k_w_per_m_k": [0.167, 0.16, 0.134], "by_temperature_w_per_m_k": {"100 K": 0.144, "150 K": 0.15, "200 K": 0.152, "250 K": 0.153, "300 K": 0.154, "400 K": 0.154, "500 K": 0.155, "600 K": 0.155}}, "dielectric_response": {"method": "Perturbation theory in r²SCAN+rVV10 by our DFT code, on one shifted k-point, with the ions' part from the harmonic modes at Γ. One soft mode can dominate that part in a cell.", "known_error": "These weren't checked against measurements, and defect levels in a quenched cell's gap can inflate them. In 99 chalcogenide cells the electronic constant was a median 6% above that of a method in VASP, and the static one 9%. In this cell, the program warned that the k-points may be too few for this response.", "electronic_dielectric_constant": 17.6, "static_dielectric_constant": 33.7, "mean_born_charges_e": {"Ga": 2.35, "Sb": 1.39, "Te": -2.05}}, "run_times": ["r²SCAN+rVV10 relaxation, perturbation theory with a field and Allen–Feldman sums in our DFT code (98 atoms): 3,697 s on 16 vCPUs (AMD EPYC)."]}